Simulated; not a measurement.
{"formula": "RhPt2Ge4", "space_group": "C2/m", "property": "orbital make-up of the electronic states", "method": {"name": "r²SCAN, with Löwdin's projections of the states", "program": "our DFT code", "known_error": "In our tests on 61 crystals, our DFT code and VASP agreed within 0.05 eV on a centre and 1 point on a share nine times in ten, but another choice of orbitals often changes a share by 10 to 60% of itself, and typically moves a centre by 0.1 eV, or by 0.3 for an early metal's d and 0.7 for a metal's p."}, "notes": ["Our DFT code projects the states on free atoms' orbitals, made orthogonal by Löwdin's method, and our own script averages over energy, so counts and shares are approximate.", "A shell's centre is the mean energy of the middle 80% of its filled states, over all its element's atoms, and its marks are the means around their 10% and 90% points. Its count includes its share of the bonds, so a formally empty shell has one too.", "Energies are from the Fermi level, and states are counted down to −12 eV, or −17 for Ge 4s and Ge 4p. A shell may have gaps between its marks, so its centre is a mean and needn't be a level. Weight in a distant band can pull a mark far out, and the centre too.", "Densities of states are of both spins, and are converged to about 5%, except beside narrow peaks and in dips. Those at the Fermi level are averaged over about 0.1 eV, so beside a steep edge they take in its tail.", "The rest of the states lies in shells that aren't named, such as most elements' outer s, or in no orbital, as between the atoms. Most metals' empty p shells aren't projected on, so their neighbours' counts and shares take in part of that weight.", "These states are calculated without spin–orbit coupling, which would split Pt 5d."], "values": {"filled_shells": {"Rh 4d": {"electrons_per_atom": 8.4, "centre_eV": -2.98, "lower_mark_eV": -5.5, "upper_mark_eV": -1.2}, "Pt 5d": {"electrons_per_atom": 8.9, "centre_eV": -4.14, "lower_mark_eV": -6.5, "upper_mark_eV": -2.2}, "Ge 4s": {"electrons_per_atom": 1.5, "centre_eV": -8.83, "lower_mark_eV": -11.3, "upper_mark_eV": -2.8}, "Ge 4p": {"electrons_per_atom": 2.6, "centre_eV": -3.93, "lower_mark_eV": -8.1, "upper_mark_eV": -0.9}}, "states_at_the_fermi_level_per_eV_per_atom": 0.22, "mean_states_per_eV_per_atom_in_ranges_from_the_fermi_level": {"−1.5 to 0 eV": 0.41, "−0.3 to 0 eV": 0.23, "0 to 0.3 eV": 0.25, "0 to 1.5 eV": 0.33}, "shares_at_the_fermi_level_percent": {"Ge 4p": 48, "Rh 4d": 20, "Pt 5d": 17, "Ge 4s": 8, "the rest": 7}, "states_at_the_fermi_level_per_eV_per_atom_of_its_element": {"Rh 4d": 0.32, "Pt 5d": 0.13, "Ge 4s": 0.032, "Ge 4p": 0.18}}, "structure": {"cell": {"a": 12.219, "b": 3.427, "c": 6.262, "beta": 116.08}, "sites": [["Rh", "2a", 0, 0, 0], ["Pt", "4i", 0.2592, 0, 0.3054], ["Ge", "4i", 0.087, 0, 0.4443], ["Ge", "4i", 0.3595, 0, 0.0321]], "relaxed_in": "r²SCAN", "starting_structure": "a calculated one from the Alexandria database"}, "ground_state": {"method": "r²SCAN", "program": "our DFT code", "energy_above_hull_meV_per_atom": 49, "magnetic_order": "none"}, "notes_on_the_results": {"notes": ["Within 1.5 eV of the Fermi level the density of states, per eV and atom and averaged over about 0.1 eV, is highest (0.61) at the lower end of that range. Within 1.5 eV of the Fermi level it is lowest (0.21) at −0.05 eV."]}, "run_times": {"this_property": ["Our DFT code, r²SCAN single point with density of states (7 atoms, 847 k-points, 4,800-point k-mesh for the density of states): 39 s on 16 vCPUs (AMD EPYC)."]}}